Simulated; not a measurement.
{"material": "monolayer ZrS₂ on Ca₂N", "family": "contacts to monolayer semiconductors", "design": {"channel": "ZrS2", "contact": "Ca2N", "face": null}, "system": "monolayer ZrS₂ on Ca₂N", "channel": "ZrS₂", "contact": "Ca₂N", "contact_structure": "rhombohedral", "contact_face": "(0001)", "method": "One unstrained sheet on a slab of the contact, relaxed in r²SCAN+rVV10 by our DFT code, with 0.1 eV of Gaussian smearing, from a structure that the learned potential PET-MAD had chosen and relaxed. The free sheet's HSE06 band edges, with spin–orbit shifts from r²SCAN in VASP, are placed by the electrostatic potential at the sheet's innermost atoms. The values are the cells' weighted mean.", "check_against_measurements": {"summary": "Against published spectra of 18 monolayers on clean conductors (such as those of Bruix et al.), hole barriers were 0.20 eV off (root mean square, and 0.64 at worst), and the change from one channel to another 0.13 eV off, while three monolayer transistors' electron barriers (Xing et al. and Liu et al.) were 0.16 to 0.63 eV under the calculated ones. The change from one contact to another is much less sure: in those spectra it was 0.23 eV off, no better than predicting no change (0.20), and in devices, mostly of thicker flakes that were calculated as one sheet, it was 0.34 eV off against 0.42, a gain that rests on one laboratory's series, with only 5 of 14 large calculated changes measured at half their size or more. One more measured contact gave no result, as its relaxation didn't settle. A later comparison, with one spectrum each of MoSSe, WSSe, PtTe₂, phosphorene, arsenene and PbI₂ (such as that of Sakano et al.), was worse: their hole barriers were 0.38 eV off (0.73 for phosphorene), and a change of channel 0.41 eV, against 0.73 for predicting none. Beyond those, only the dichalcogenides of Mo and W, PtSe₂, InSe and GaSe were compared. The other properties, the metallic compounds and most of the other contacts weren't.", "properties": {"electron barrier": {"bar": "missed, with an error of 0.23 eV in a change of contact in spectra, against 0.20 for predicting no change, though it met the bar in devices and, over all the spectra, for a change of channel", "least_change_taken_as_resolved": "0.45 eV"}, "hole barrier": {"bar": "missed, with an error of 0.23 eV in a change of contact in spectra, against 0.20 for predicting no change, though it met the bar in devices and, over all the spectra, for a change of channel", "least_change_taken_as_resolved": "0.45 eV"}}, "failed": {"a barrier's change between two contacts, against spectra": "an error in a change of 0.23 eV, against a bar of 0.40 and 0.20 for predicting no change, though it beat that against devices"}}, "limits": "This is an ideal, clean and static contact to an undoped sheet, unlike a metal that is evaporated straight onto one. The free sheet's edges are moved rigidly, which leaves out the contact's screening of the gap and the mixing of their states. Barriers read from transistors can be far lower. Only pure Fe, Co and Ni have spin, and no charge density wave is looked for, though a contact's free top layer can relax into one. The sheet can shift one thin slab's work function by up to about 0.3 eV.", "caution": "Some of these results are doubtful; see the notes after them.", "definitions": "The electron barrier is the sheet's conduction edge less the Fermi level, and the hole barrier the Fermi level less its valence edge. The spacing is between the two facing planes of atoms. The work of separation parts the two without letting either relax.", "free_sheet": {"structure": "1T", "lattice_A": [3.678, 3.678], "ionisation_energy_eV": 7.059, "electron_affinity_eV": 5.073}, "values": {"electron_barrier_eV": 0.276, "hole_barrier_eV": 1.71, "work_function_of_slab_underside_eV": 3.59, "vacuum_level_change_on_adding_sheet_eV": 1.575, "rigid_work_of_separation_J_per_m2": 2.336, "spacing_between_outer_planes_A": 2.276}, "cells": [{"contact_thickness": "2 layers", "contact_strains": [0.0274, 0.0274], "area_A2": 11.72, "weight": 0.32, "values": {"electron_barrier_eV": 0.285, "hole_barrier_eV": 1.701, "work_function_of_slab_underside_eV": 3.505, "vacuum_level_change_on_adding_sheet_eV": 1.681, "rigid_work_of_separation_J_per_m2": 2.485, "spacing_between_outer_planes_A": 2.105}, "largest_force_eV_per_A": 0.023, "structure_from_learned_potential": {"cell_A": [[3.678, 0.0, 0.0], [-1.839, 3.185, 0.0], [0.0, 0.0, 27.789]], "symbols": ["Zr", "S", "S", "Ca", "N", "Ca", "Ca", "N", "Ca"], "positions_A": [[1.857, 3.141, 19.378], [1.856, 5.264, 20.789], [3.698, 4.202, 17.788], [0.019, -0.043, 15.687], [0.018, 2.08, 14.418], [1.855, 1.018, 13.246], [0.0, 2.124, 9.457], [1.839, 1.062, 8.171], [0.0, 0.0, 7.0]]}, "structure_after_dft": {"cell_A": [[3.678, 0.0, 0.0], [-1.839, 3.185, 0.0], [0.0, 0.0, 27.789]], "symbols": ["Zr", "S", "S", "Ca", "N", "Ca", "Ca", "N", "Ca"], "positions_A": [[1.857, 3.142, 19.395], [1.857, 5.266, 20.809], [3.696, 4.204, 17.802], [0.017, -0.042, 15.698], [0.017, 2.081, 14.438], [1.856, 1.02, 13.267], [0.0, 2.124, 9.46], [1.839, 1.062, 8.14], [0.0, 0.0, 7.003]]}}, {"contact_thickness": "2 layers", "contact_strains": [-0.0129, -0.0129], "area_A2": 140.59, "weight": 0.68, "values": {"electron_barrier_eV": 0.272, "hole_barrier_eV": 1.714, "work_function_of_slab_underside_eV": 3.63, "vacuum_level_change_on_adding_sheet_eV": 1.525, "rigid_work_of_separation_J_per_m2": 2.267, "spacing_between_outer_planes_A": 2.356}, "largest_force_eV_per_A": 0.013, "structure_from_learned_potential": {"cell_A": [[-0.0, 12.741, 0.0], [-11.034, -6.371, 0.0], [0.0, 0.0, 28.214]], "symbols": ["Zr", "S", "S", "Zr", "S", "S", "Zr", "S", "S", "Zr", "S", "S", "Zr", "S", "S", "Zr", "S", "S", "Zr", "S", "S", "Zr", "S", "S", "Zr", "S", "S", "Zr", "S", "S", "Zr", "S", "S", "Zr", "S", "S", "Ca", "Ca", "Ca", "Ca", "Ca", "Ca", "Ca", "Ca", "Ca", "Ca", "Ca", "Ca", "Ca", "N", "N", "N", "N", "N", "N", "N", "N", "N", "N", "N", "N", "N", "Ca", "Ca", "Ca", "Ca", "Ca", "Ca", "Ca", "Ca", "Ca", "Ca", "Ca", "Ca", "Ca", "Ca", "Ca", "Ca", "Ca", "Ca", "Ca", "Ca", "Ca", "Ca", "Ca", "Ca", "Ca", "Ca", "N", "N", "N", "N", "N", "N", "N", "N", "N", "N", "N", "N", "N", "Ca", "Ca", "Ca", "Ca", "Ca", "Ca", "Ca", "Ca", "Ca", "Ca", "Ca", "Ca", "Ca"], "positions_A": [[-15.149, 4.359, 19.761], [-15.2, 6.475, 21.17], [-13.348, 5.443, 18.126], [-11.498, 4.317, 19.677], [-11.511, 6.419, 21.113], [-9.606, 5.36, 18.125], [-13.381, 7.508, 19.726], [-13.373, 9.589, 21.193], [-11.46, 8.472, 18.19], [-15.184, 10.692, 19.751], [-15.131, 12.799, 21.203], [-13.32, 11.64, 18.148], [-9.624, 7.464, 19.755], [-9.662, 9.573, 21.209], [-7.712, 8.581, 18.282], [-11.532, 10.596, 19.792], [-11.515, 12.764, 21.18], [-9.687, 11.655, 18.295], [-13.319, 13.825, 19.736], [-13.307, 15.995, 21.121], [-11.545, 14.878, 18.136], [-5.884, 7.518, 19.791], [-5.929, 9.647, 21.212], [-4.066, 8.633, 18.192], [-7.813, 10.684, 19.852], [-7.861, 12.838, 21.214], [-6.031, 11.828, 18.295], [-9.714, 13.864, 19.77], [-9.678, 16.021, 21.123], [-7.926, 14.954, 18.206], [-6.042, 13.948, 19.798], [-6.002, 16.046, 21.199], [-4.248, 14.974, 18.152], [-7.802, 17.104, 19.733], [-7.78, 19.192, 21.175], [-5.913, 18.191, 18.146], [-0.028, -0.032, 15.903], [-0.827, 3.459, 15.844], [-3.329, 0.832, 15.88], [-5.902, -1.638, 15.693], [-8.533, -3.96, 15.709], [-1.618, 6.836, 15.889], [-4.193, 4.328, 15.98], [-6.638, 1.838, 15.829], [-9.23, -0.517, 15.691], [-2.514, 10.121, 15.892], [-5.141, 7.693, 15.851], [-7.648, 5.32, 15.889], [-10.051, 2.902, 15.891], [-2.787, 2.866, 14.652], [-3.646, 6.287, 14.659], [-6.169, 3.833, 14.65], [-8.672, 1.423, 14.54], [-0.23, 5.369, 14.559], [-4.49, 9.657, 14.547], [-7.091, 7.256, 14.565], [-9.591, 4.835, 14.596], [-1.067, 8.752, 14.596], [-5.294, 0.362, 14.55], [-7.888, -2.041, 14.467], [-10.483, -4.46, 14.548], [-1.942, -0.597, 14.591], [-1.409, 1.395, 13.362], [-2.253, 4.845, 13.391], [-4.729, 2.384, 13.383], [-7.271, -0.052, 13.242], [-9.915, -2.505, 13.25], [-3.061, 8.214, 13.365], [-5.62, 5.767, 13.393], [-8.133, 3.384, 13.358], [-10.703, 0.966, 13.317], [-3.871, -1.104, 13.316], [-6.47, -3.567, 13.254], [-9.07, 6.76, 13.326], [-0.52, 10.702, 13.379], [-9.62, 4.9, 9.528], [-10.468, -4.41, 9.528], [-1.98, -0.49, 9.528], [-4.527, 9.801, 9.528], [-7.073, 7.351, 9.528], [-0.283, 5.391, 9.528], [-2.829, 2.94, 9.528], [-5.376, 0.49, 9.528], [-7.922, -1.96, 9.528], [-1.132, 8.821, 9.528], [-3.678, 6.371, 9.528], [-6.224, 3.92, 9.528], [-8.771, 1.47, 9.528], [-1.415, 1.47, 8.226], [-2.264, 4.9, 8.226], [-4.81, 2.45, 8.226], [-7.356, 0.0, 8.226], [-9.903, -2.45, 8.226], [-3.112, 8.331, 8.226], [-5.659, 5.881, 8.226], [-8.205, 3.43, 8.226], [-10.751, 0.98, 8.226], [-3.961, -0.98, 8.226], [-6.507, -3.43, 8.226], [-9.054, 6.861, 8.226], [-0.566, 10.781, 8.226], [0.0, 0.0, 7.0], [-0.849, 3.43, 7.0], [-3.395, 0.98, 7.0], [-5.942, -1.47, 7.0], [-8.488, -3.92, 7.0], [-1.698, 6.861, 7.0], [-4.244, 4.41, 7.0], [-6.79, 1.96, 7.0], [-9.337, -0.49, 7.0], [-2.546, 10.291, 7.0], [-5.093, 7.841, 7.0], [-7.639, 5.391, 7.0], [-10.186, 2.94, 7.0]]}, "structure_after_dft": {"cell_A": [[-0.0, 12.741, 0.0], [-11.034, -6.371, 0.0], [0.0, 0.0, 28.214]], "symbols": ["Zr", "S", "S", "Zr", "S", "S", "Zr", "S", "S", "Zr", "S", "S", "Zr", "S", "S", "Zr", "S", "S", "Zr", "S", "S", "Zr", "S", "S", "Zr", "S", "S", "Zr", "S", "S", "Zr", "S", "S", "Zr", "S", "S", "Ca", "Ca", "Ca", "Ca", "Ca", "Ca", "Ca", "Ca", "Ca", "Ca", "Ca", "Ca", "Ca", "N", "N", "N", "N", "N", "N", "N", "N", "N", "N", "N", "N", "N", "Ca", "Ca", "Ca", "Ca", "Ca", "Ca", "Ca", "Ca", "Ca", "Ca", "Ca", "Ca", "Ca", "Ca", "Ca", "Ca", "Ca", "Ca", "Ca", "Ca", "Ca", "Ca", "Ca", "Ca", "Ca", "Ca", "N", "N", "N", "N", "N", "N", "N", "N", "N", "N", "N", "N", "N", "Ca", "Ca", "Ca", "Ca", "Ca", "Ca", "Ca", "Ca", "Ca", "Ca", "Ca", "Ca", "Ca"], "positions_A": [[-15.07, 4.394, 19.762], [-15.215, 6.496, 21.19], [-13.343, 5.454, 18.102], [-11.498, 4.334, 19.653], [-11.499, 6.429, 21.169], [-9.613, 5.356, 18.098], [-13.333, 7.433, 19.746], [-13.381, 9.598, 21.191], [-11.465, 8.472, 18.196], [-15.186, 10.684, 19.788], [-15.129, 12.792, 21.192], [-13.321, 11.649, 18.184], [-9.649, 7.397, 19.75], [-9.652, 9.565, 21.223], [-7.707, 8.587, 18.305], [-11.504, 10.548, 19.81], [-11.522, 12.736, 21.187], [-9.679, 11.65, 18.326], [-13.272, 13.904, 19.768], [-13.316, 15.998, 21.174], [-11.545, 14.881, 18.13], [-5.879, 7.554, 19.816], [-5.918, 9.654, 21.223], [-4.058, 8.63, 18.214], [-7.808, 10.678, 19.894], [-7.868, 12.835, 21.23], [-6.032, 11.824, 18.327], [-9.755, 13.907, 19.782], [-9.678, 16.004, 21.175], [-7.926, 14.954, 18.228], [-6.071, 13.939, 19.824], [-6.0, 16.052, 21.191], [-4.248, 14.975, 18.186], [-7.905, 17.11, 19.752], [-7.754, 19.198, 21.184], [-5.923, 18.19, 18.182], [-0.041, -0.015, 15.905], [-0.84, 3.47, 15.854], [-3.347, 0.86, 15.884], [-5.918, -1.596, 15.711], [-8.537, -3.939, 15.733], [-1.64, 6.85, 15.901], [-4.208, 4.349, 15.99], [-6.665, 1.868, 15.831], [-9.257, -0.497, 15.718], [-2.528, 10.146, 15.887], [-5.148, 7.73, 15.86], [-7.651, 5.347, 15.894], [-10.068, 2.926, 15.892], [-2.799, 2.888, 14.659], [-3.66, 6.313, 14.669], [-6.183, 3.86, 14.655], [-8.688, 1.444, 14.556], [-0.244, 5.39, 14.583], [-4.508, 9.687, 14.562], [-7.102, 7.287, 14.584], [-9.6, 4.859, 14.59], [-1.083, 8.772, 14.598], [-5.309, 0.39, 14.566], [-7.904, -2.013, 14.498], [-10.491, -4.435, 14.563], [-1.955, -0.57, 14.586], [-1.416, 1.421, 13.369], [-2.264, 4.868, 13.402], [-4.742, 2.408, 13.39], [-7.29, -0.031, 13.269], [-9.924, -2.481, 13.28], [-3.079, 8.24, 13.373], [-5.633, 5.795, 13.402], [-8.148, 3.405, 13.362], [-10.717, 0.982, 13.336], [-3.89, -1.076, 13.327], [-6.487, -3.538, 13.28], [-9.078, 6.79, 13.341], [-0.533, 10.725, 13.379], [-9.62, 4.9, 9.505], [-10.468, -4.41, 9.505], [-1.98, -0.49, 9.505], [-4.527, 9.801, 9.505], [-7.073, 7.351, 9.505], [-0.283, 5.391, 9.505], [-2.829, 2.94, 9.505], [-5.376, 0.49, 9.505], [-7.922, -1.96, 9.505], [-1.132, 8.821, 9.505], [-3.678, 6.371, 9.505], [-6.224, 3.92, 9.505], [-8.771, 1.47, 9.505], [-1.415, 1.47, 8.182], [-2.264, 4.9, 8.182], [-4.81, 2.45, 8.182], [-7.356, 0.0, 8.182], [-9.903, -2.45, 8.182], [-3.112, 8.331, 8.182], [-5.659, 5.881, 8.182], [-8.205, 3.43, 8.182], [-10.751, 0.98, 8.182], [-3.961, -0.98, 8.182], [-6.507, -3.43, 8.182], [-9.054, 6.861, 8.182], [-0.566, 10.781, 8.182], [0.0, 0.0, 6.988], [-0.849, 3.43, 6.988], [-3.395, 0.98, 6.988], [-5.942, -1.47, 6.988], [-8.488, -3.92, 6.988], [-1.698, 6.861, 6.988], [-4.244, 4.41, 6.988], [-6.79, 1.96, 6.988], [-9.337, -0.49, 6.988], [-2.546, 10.291, 6.988], [-5.093, 7.841, 6.988], [-7.639, 5.391, 6.988], [-10.186, 2.94, 6.988]]}}], "notes_on_the_results": {"notes": ["in the second cell, the contact's top layer has distorted, by up to 0.16 Å, as in a charge density wave that fits this cell or by the sheet's pull, while the slab's bottom was held flat, so the barriers and the step in the vacuum level include any change that this makes in the contact", "in the slab's own method the sheet's conduction edge lies at +0.08 eV from the Fermi level, so with 0.1 eV of smearing electrons enter that band and hold the Fermi level there; the electron barrier uses HSE06's edge with its spin–orbit shift, which lies at +0.19 eV from that one", "the sheet is bound by over 2 J/m², so mixed states probably fill its gap, and the barriers only say where the free sheet's edges would lie"]}, "run_times": ["starting structure from the learned potential PET-MAD, 2 runs (9 to 114 atoms): 22 to 70 s each on 16 vCPUs (AMD EPYC).", "r²SCAN+rVV10 relaxation in our DFT code (9 atoms): 22 s on 16 vCPUs (AMD EPYC).", "r²SCAN+rVV10 single point in our DFT code (9 atoms): 25 s on 16 vCPUs (AMD EPYC).", "r²SCAN+rVV10 single points on the whole and its two parts in our DFT code (9 atoms): 28 s on 16 vCPUs (AMD EPYC).", "r²SCAN+rVV10 relaxation in our DFT code (114 atoms): 580 s on 60 vCPUs (AMD EPYC).", "r²SCAN+rVV10 single point in our DFT code (114 atoms): 211 s on 60 vCPUs (AMD EPYC).", "r²SCAN+rVV10 single points on the whole and its two parts in our DFT code (114 atoms): 212 s on 60 vCPUs (AMD EPYC)."]}